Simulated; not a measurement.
{"formula": "BaPt2SnSb", "space_group": "P2_1/m", "property": "Bader charges", "method": {"name": "r²SCAN, with Bader's analysis of the density", "program": "our DFT code", "known_error": "In our tests on over 100 crystals, our DFT code's and VASP's mean charges of an element differed by 0.01 e in the median, and by about 0.3 e at most, in perchlorates, where our DFT code's match a calculation with all the electrons."}, "notes": ["Sites are numbered by element in the order of the structure's list, and are given only where an element's atoms differ by 0.05 e or more.", "A Bader charge is not an oxidation state: in a salt it's usually smaller, and in an alloy it also counts how the atoms share the space.", "Our own script averages the atoms' charges, and gives any maximum of the density on a bond between two like atoms of a non-metal or metalloid to those atoms.", "Electrons between the atoms, as in an electride, count as an atom's unless the density has a maximum there.", "The values leave out spin–orbit coupling."], "values": {"mean_charges_e": {"Ba": 1.31, "Pt": -1.07, "Sn": 0.51, "Sb": 0.33}, "charges_of_unlike_sites_e": {"Pt1": -1.3, "Pt2": -0.84}, "mean_basin_volumes_Å3": {"Ba": 25.1, "Pt": 25.7, "Sn": 21.3, "Sb": 23.1}}, "structure": {"cell": {"a": 4.775, "b": 4.713, "c": 10.746, "beta": 91.37}, "sites": [["Ba", "2e", 0.2416, 0.25, 0.2453], ["Pt", "2e", 0.2582, 0.25, 0.6248], ["Pt", "2e", 0.806, 0.25, 0.0028], ["Sn", "2e", 0.752, 0.25, 0.5003], ["Sb", "2e", 0.2891, 0.25, 0.8793]], "relaxed_in": "r²SCAN", "starting_structure": "a calculated one from the Open Quantum Materials Database"}, "ground_state": {"method": "r²SCAN", "program": "our DFT code", "energy_above_hull_meV_per_atom": 3, "magnetic_order": "none"}, "run_times": {"this_property": ["Our DFT code, r²SCAN single point with Bader charges (10 atoms, 384 k-points): 18 s on 16 vCPUs (AMD EPYC)."]}}